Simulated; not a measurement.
{"material": "amorphous SiO₂/largely crystalline HfO₂ with an oxide layer of 75% Ga and 25% W", "family": "dipole layers between amorphous silica and largely crystalline hafnia", "design": {"dopant": "W", "codopant": "Ga", "share": 75}, "added_cations_1e14_per_cm2": {"Ga": 5.44, "W": 1.81}, "method": "Learned potentials made this structure. NEP89 quenched the two films, and PET-MAD relaxed them, and then, with every mass set to 25 u, melted the middle of the stack at 5000 K, held it at 3200 K for 4.5 ps, cooled it to 1400 K in 9 ps and then to 100 K, and relaxed it. r²SCAN at 500 eV (PAW, Γ point, dipole correction) then relaxed it for up to 12 steps, towards 0.12 eV/Å. Atoms tagged 0 stayed where the potentials put them, and those tagged 2 moved as one body. The undoped stacks' and crystalline oxides' values were calculated beforehand in the DFT code, with the same PAW files. A threshold shift is the vacuum step of a blank, which is the same stack with a layer of HfO₂, less this stack's.", "check_against_measurements": "This method missed its check: for six elements, differences between mean shifts were 0.32 V off, where 0.25 was allowed and predicting no change gives 0.44. That supports a large change's direction, and not its size. The other quantities are unchecked. No measured shift was compared for Ga. No measured shift was compared for W.", "limits": "There is no silicon channel, gate metal or fixed charge, and the layer was put at the interface by hand. The potentials have no explicit long-range electrostatics. PET-MAD's energies favour large dipoles more than r²SCAN's do, so it probably exaggerates differences between layers. The slab's free faces can set its gap. The melt's height is fixed by an assumed volume for each oxide, which the added thickness mostly repeats.", "note": "This is one small glass. Its step scatters from glass to glass by 0.6 to 1.2 V, depending on the layer, so only the mean of many is a prediction. A state's shares are as the DFT code divides it among the atoms, and another division would give other shares.", "zero_of_the_shifts": "The blank only adds HfO₂ to HfO₂, which should shift nothing, yet its vacuum step lies 0.26 ± 0.05 V from that of the stack with no layer, for an unknown cause. So the zero of these shifts is unsure by about that much, and those from the blank were mostly more negative than the measured ones.", "threshold_shift_of_all_cells_V": {"mean": 0.185, "standard_error": 0.071, "cells": 127, "mean_from_the_stack_with_no_layer": 0.453}, "r2SCAN": {"vacuum_step_hafnia_less_silica_eV": -3.225, "slab_gap_eV": 2.808, "highest_filled_state_shares": {"O": 0.96, "Si": 0.03, "Hf": 0.0, "W": 0.0, "Ga": 0.02}, "lowest_empty_state_shares": {"O": 0.37, "Si": 0.0, "Hf": 0.62, "W": 0.0, "Ga": 0.0}, "threshold_shift_V": 1.55, "largest_force_left_eV_per_angstrom": 0.109, "dopants": {"Ga": {"effective_coordination_number": 3.76, "oxygen_bond_angstrom": 1.841, "share_of_its_oxygens_on_Si": 0.48, "share_of_its_oxygens_on_Hf": 0.48}, "W": {"effective_coordination_number": 4.33, "oxygen_bond_angstrom": 1.836, "share_of_its_oxygens_on_Si": 0.11, "share_of_its_oxygens_on_Hf": 0.56}}, "Si_O_Si_bridges": 40, "oxygens_on_one_Si": 16, "O_O_bonds": 0}, "structure_from_the_learned_potentials": {"cell_angstrom": [10.5, 10.5, 29.0], "elements": "O O O Si O O O Si Si Si O O O O Si O O O O O O O O O O Si Si O O O Si Si O Si O O Si O O O Si Si Si O Si O O Si O O O O O O O O Si O Si O O Si Si O Si O Si Si O Si O O O Hf O O Hf O O Hf O O O Hf O O Hf Hf Hf O O Hf Hf O O O Hf Hf O O O O O O O Hf O Hf Hf Hf O O O O O O O Hf O O Hf O O Hf O Hf O O O Hf Hf O Hf O O O O O O O O Hf Hf O O O O O W O O O O O Ga Ga W Ga Ga O O Ga O O O O Ga", "tags": "10011101101011011000001010011010111000100000101001110010001011000011011122122111111212222111221121222212211112121222111122112111111121211222212111111111111111111111111", "positions_angstrom": [[7.686, 10.072, 12.028], [8.244, 7.063, 5.028], [1.873, 1.411, 6.847], [3.856, 7.664, 13.904], [7.331, 5.186, 14.02], [3.714, 6.829, 12.53], [1.326, 9.439, 7.116], [7.125, 6.166, 10.725], [9.795, 2.623, 9.501], [7.905, 9.722, 8.324], [7.1, 3.343, 12.182], [9.821, 8.393, 6.306], [7.051, 7.727, 11.017], [4.53, 3.548, 12.739], [4.308, 3.884, 6.237], [2.937, 0.175, 11.869], [5.13, 9.434, 11.272], [9.495, 9.501, 8.653], [7.973, 9.884, 5.113], [5.726, 4.216, 5.513], [7.394, 2.097, 5.38], [3.8, 10.243, 7.342], [0.967, 4.117, 18.812], [7.485, 3.846, 7.43], [7.372, 5.914, 9.15], [7.238, 3.66, 5.817], [0.405, 1.994, 6.597], [0.487, 2.674, 10.57], [8.356, 5.627, 11.602], [1.698, 5.361, 7.583], [4.371, 10.23, 12.449], [2.68, 9.256, 7.964], [2.996, 3.881, 10.248], [1.814, 9.739, 11.066], [8.712, 1.596, 10.133], [7.784, 0.582, 7.443], [1.443, 4.853, 6.053], [3.001, 4.612, 5.542], [5.119, 7.139, 14.885], [8.394, 4.509, 5.038], [8.338, 4.94, 8.288], [3.43, 1.327, 7.237], [1.965, 6.646, 8.522], [0.536, 7.417, 8.58], [6.696, 9.263, 10.998], [4.382, 4.26, 7.84], [9.264, 4.152, 9.327], [0.031, 8.687, 7.709], [7.431, 8.528, 7.285], [2.304, 9.667, 9.513], [2.554, 6.423, 9.997], [3.685, 1.167, 14.604], [0.649, 3.451, 5.96], [0.347, 5.81, 5.25], [6.938, 9.867, 9.549], [4.195, 2.248, 6.15], [9.213, 5.822, 5.565], [9.158, 5.789, 7.192], [8.678, 0.696, 18.759], [9.852, 1.128, 5.716], [4.18, 9.214, 13.682], [5.646, 3.829, 11.589], [8.248, 0.815, 5.889], [3.086, 7.684, 7.904], [8.273, 8.459, 5.87], [10.147, 2.132, 7.992], [2.354, 6.714, 11.58], [4.108, 3.381, 9.231], [3.798, 1.894, 8.709], [8.111, 4.523, 12.761], [1.777, 8.233, 11.694], [5.788, 5.437, 11.294], [9.186, 1.076, 21.696], [5.262, 9.912, 22.397], [7.616, 5.997, 18.612], [3.989, 2.77, 23.594], [5.462, 6.233, 22.084], [8.878, 9.929, 19.857], [7.248, 7.127, 21.024], [2.75, 4.009, 19.854], [7.034, 8.619, 18.252], [9.498, 4.832, 17.392], [1.137, 9.871, 19.869], [2.882, 7.795, 23.341], [9.571, 7.973, 21.285], [1.094, 4.446, 21.901], [5.356, 2.7, 22.054], [7.816, 1.033, 23.232], [0.424, 6.442, 21.884], [9.558, 4.011, 13.105], [6.954, 2.169, 14.808], [0.742, 3.51, 16.833], [2.642, 4.449, 23.204], [3.443, 9.75, 23.789], [8.981, 3.844, 21.369], [9.847, 5.913, 19.958], [0.024, 2.644, 22.161], [2.725, 0.669, 19.984], [6.061, 8.181, 22.886], [6.91, 6.02, 23.581], [3.848, 4.353, 21.558], [6.376, 4.418, 21.677], [4.481, 9.715, 16.485], [8.776, 9.554, 23.194], [1.188, 8.39, 22.431], [3.223, 6.324, 16.377], [6.748, 3.606, 18.934], [6.276, 8.494, 16.486], [8.734, 4.162, 19.34], [8.037, 7.654, 22.756], [9.722, 0.2, 17.582], [9.185, 2.703, 23.714], [3.975, 4.79, 15.14], [1.511, 2.779, 23.766], [1.612, 6.204, 23.645], [1.166, 0.787, 22.226], [4.05, 9.585, 19.783], [8.405, 7.807, 19.437], [2.348, 0.825, 18.054], [5.011, 6.279, 20.029], [10.273, 9.883, 21.633], [3.916, 7.823, 21.683], [1.775, 2.388, 20.512], [3.238, 3.08, 14.198], [6.2, 0.09, 23.972], [5.656, 5.261, 18.402], [7.114, 0.822, 18.384], [2.233, 7.665, 17.913], [7.75, 7.338, 15.921], [3.657, 7.678, 19.483], [0.726, 6.222, 18.443], [3.664, 4.791, 18.172], [7.948, 4.346, 23.079], [4.806, 7.144, 17.572], [6.479, 0.971, 21.668], [2.033, 6.323, 20.129], [5.527, 0.823, 12.914], [6.71, 2.785, 23.562], [9.34, 6.079, 23.092], [3.866, 0.973, 21.718], [4.067, 6.061, 23.603], [0.825, 9.626, 17.792], [2.741, 1.169, 23.365], [4.402, 2.444, 19.8], [1.838, 10.09, 16.099], [6.382, 4.962, 16.51], [4.658, 1.749, 17.141], [10.068, 2.624, 15.613], [3.406, 0.635, 16.34], [1.409, 5.442, 16.578], [9.035, 1.183, 13.275], [9.222, 2.231, 19.083], [0.373, 10.338, 11.341], [5.454, 3.172, 10.136], [10.26, 2.561, 13.838], [1.572, 3.826, 11.391], [7.168, 0.796, 13.83], [5.78, 2.011, 18.57], [5.748, 5.327, 14.803], [1.49, 5.484, 12.138], [2.344, 2.691, 16.05], [9.256, 0.533, 11.462], [2.606, 7.438, 14.901], [10.102, 7.902, 18.143], [6.997, 9.968, 14.997], [1.541, 2.881, 13.177], [8.083, 5.764, 16.666]]}, "structure_after_r2SCAN": {"cell_angstrom": [10.5, 10.5, 29.0], "elements": "O O O Si O O O Si Si Si O O O O Si O O O O O O O O O O Si Si O O O Si Si O Si O O Si O O O Si Si Si O Si O O Si O O O O O O O O Si O Si O O Si Si O Si O Si Si O Si O O O Hf O O Hf O O Hf O O O Hf O O Hf Hf Hf O O Hf Hf O O O Hf Hf O O O O O O O Hf O Hf Hf Hf O O O O O O O Hf O O Hf O O Hf O Hf O O O Hf Hf O Hf O O O O O O O O Hf Hf O O O O O W O O O O O Ga Ga W Ga Ga O O Ga O O O O Ga", "tags": "10011101101011011000001010011010111000100000101001110010001011000011011122122111111212222111221121222212211112121222111122112111111121211222212111111111111111111111111", "positions_angstrom": [[7.746, 10.07, 12.019], [8.244, 7.063, 5.028], [1.873, 1.411, 6.847], [3.96, 7.636, 13.885], [7.447, 5.101, 14.052], [3.797, 6.813, 12.511], [1.326, 9.439, 7.116], [7.193, 6.152, 10.747], [9.818, 2.628, 9.498], [7.905, 9.722, 8.324], [7.18, 3.295, 12.166], [9.821, 8.393, 6.306], [7.148, 7.707, 11.087], [4.629, 3.509, 12.744], [4.308, 3.884, 6.237], [3.016, 0.152, 11.89], [5.189, 9.368, 11.307], [9.495, 9.501, 8.653], [7.973, 9.884, 5.113], [5.726, 4.216, 5.513], [7.394, 2.097, 5.38], [3.8, 10.243, 7.342], [1.077, 4.118, 18.821], [7.485, 3.846, 7.43], [7.396, 5.923, 9.167], [7.238, 3.66, 5.817], [0.405, 1.994, 6.597], [0.528, 2.699, 10.555], [8.424, 5.587, 11.61], [1.698, 5.361, 7.583], [4.448, 10.201, 12.462], [2.68, 9.256, 7.964], [3.073, 3.88, 10.284], [1.883, 9.726, 11.082], [8.762, 1.587, 10.155], [7.784, 0.582, 7.443], [1.443, 4.853, 6.053], [3.001, 4.612, 5.542], [5.234, 7.098, 14.847], [8.394, 4.509, 5.038], [8.338, 4.94, 8.288], [3.43, 1.327, 7.237], [1.965, 6.646, 8.522], [0.536, 7.417, 8.58], [6.754, 9.233, 11.011], [4.382, 4.26, 7.84], [9.266, 4.148, 9.327], [0.031, 8.687, 7.709], [7.431, 8.528, 7.285], [2.338, 9.659, 9.526], [2.541, 6.405, 10.0], [3.804, 1.16, 14.61], [0.649, 3.451, 5.96], [0.347, 5.81, 5.25], [6.948, 9.835, 9.559], [4.195, 2.248, 6.15], [9.213, 5.822, 5.565], [9.158, 5.789, 7.192], [8.81, 0.71, 18.765], [9.852, 1.128, 5.716], [4.264, 9.195, 13.707], [5.725, 3.793, 11.573], [8.248, 0.815, 5.889], [3.086, 7.684, 7.904], [8.273, 8.459, 5.87], [10.147, 2.132, 7.992], [2.414, 6.703, 11.588], [4.148, 3.372, 9.226], [3.798, 1.894, 8.709], [8.197, 4.467, 12.751], [1.861, 8.226, 11.728], [5.868, 5.408, 11.332], [9.293, 1.084, 21.696], [5.369, 9.921, 22.396], [7.747, 5.995, 18.596], [4.095, 2.778, 23.594], [5.568, 6.241, 22.084], [9.0, 9.94, 19.859], [7.361, 7.135, 21.023], [2.864, 4.021, 19.856], [7.155, 8.622, 18.232], [9.61, 4.812, 17.384], [1.249, 9.868, 19.877], [2.989, 7.804, 23.34], [9.679, 7.983, 21.29], [1.201, 4.454, 21.901], [5.462, 2.708, 22.054], [7.922, 1.041, 23.232], [0.531, 6.45, 21.884], [9.644, 3.956, 13.095], [7.055, 2.135, 14.804], [0.866, 3.491, 16.842], [2.748, 4.457, 23.203], [3.55, 9.758, 23.789], [9.088, 3.852, 21.372], [9.968, 5.921, 19.958], [0.13, 2.652, 22.161], [2.832, 0.665, 19.981], [6.168, 8.189, 22.885], [7.017, 6.029, 23.581], [3.955, 4.361, 21.558], [6.483, 4.427, 21.677], [4.599, 9.702, 16.486], [8.883, 9.562, 23.194], [1.294, 8.399, 22.431], [3.344, 6.3, 16.362], [6.871, 3.608, 18.961], [6.4, 8.474, 16.458], [8.856, 4.168, 19.331], [8.144, 7.663, 22.755], [9.856, 0.212, 17.592], [9.291, 2.711, 23.713], [4.071, 4.762, 15.136], [1.618, 2.787, 23.766], [1.719, 6.212, 23.645], [1.273, 0.795, 22.225], [4.164, 9.582, 19.803], [8.516, 7.808, 19.422], [2.468, 0.804, 18.06], [5.133, 6.292, 20.028], [10.38, 9.891, 21.632], [4.022, 7.831, 21.682], [1.906, 2.39, 20.523], [3.322, 3.057, 14.181], [6.306, 0.098, 23.971], [5.788, 5.263, 18.399], [7.248, 0.844, 18.397], [2.351, 7.665, 17.913], [7.854, 7.298, 15.921], [3.78, 7.678, 19.472], [0.848, 6.227, 18.437], [3.796, 4.786, 18.191], [8.055, 4.355, 23.079], [4.926, 7.128, 17.559], [6.586, 0.98, 21.667], [2.156, 6.32, 20.133], [5.612, 0.791, 12.919], [6.816, 2.794, 23.562], [9.447, 6.087, 23.091], [3.972, 0.982, 21.718], [4.174, 6.069, 23.603], [0.948, 9.626, 17.79], [2.848, 1.177, 23.364], [4.53, 2.453, 19.811], [1.955, 10.092, 16.095], [6.471, 4.935, 16.51], [4.776, 1.728, 17.154], [10.194, 2.628, 15.612], [3.527, 0.623, 16.336], [1.532, 5.427, 16.595], [9.124, 1.141, 13.295], [9.37, 2.236, 19.106], [0.446, 10.325, 11.38], [5.512, 3.156, 10.115], [10.353, 2.518, 13.833], [1.627, 3.826, 11.388], [7.259, 0.764, 13.816], [5.897, 2.011, 18.574], [5.843, 5.283, 14.783], [1.576, 5.468, 12.183], [2.469, 2.686, 16.061], [9.328, 0.513, 11.455], [2.721, 7.41, 14.899], [10.221, 7.904, 18.155], [7.108, 9.929, 14.984], [1.631, 2.851, 13.178], [8.191, 5.705, 16.613]]}, "run_times": ["melt and quench of 2 cells with the learned potential PET-MAD, 64 runs (167 atoms): 2,090 to 6,713 s each on 4 vCPUs (AMD EPYC, Intel Xeon).", "r²SCAN relaxation, 127 runs (167 atoms): 114 to 1,337 s each on 16 vCPUs (AMD EPYC, Intel Xeon).", "HSE06 single point, 4 runs (167 atoms): 432 to 1,443 s each on 16 vCPUs (AMD EPYC, Intel Xeon)."]}